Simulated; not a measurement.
{"formula": "ScAl5", "space_group": "Cmmm", "property": "orbital make-up of the electronic states", "method": {"name": "r²SCAN, with Löwdin's projections of the states", "program": "our DFT code", "known_error": "In our tests on 61 crystals, our DFT code and VASP agreed within 0.05 eV on a centre and 1 point on a share nine times in ten, but another choice of orbitals often changes a share by 10 to 60% of itself, and typically moves a centre by 0.1 eV, or by 0.3 for an early metal's d and 0.7 for a metal's p."}, "notes": ["Our DFT code projects the states on free atoms' orbitals, made orthogonal by Löwdin's method, and our own script averages over energy, so counts and shares are approximate.", "A shell's centre is the mean energy of the middle 80% of its filled states, over all its element's atoms, and its marks are the means around their 10% and 90% points. Its count includes its share of the bonds, so a formally empty shell has one too.", "Energies are from the Fermi level, and states are counted down to −17 eV. A shell may have gaps between its marks, so its centre is a mean and needn't be a level. Weight in a distant band can pull a mark far out, and the centre too.", "Densities of states are of both spins, and are converged to about 5%, except beside narrow peaks and in dips. Those at the Fermi level are averaged over about 0.1 eV, so beside a steep edge they take in its tail.", "The rest of the states lies in shells that aren't named, such as most elements' outer s, or in no orbital, as between the atoms. Most metals' empty p shells aren't projected on, so their neighbours' counts and shares take in part of that weight.", "The d shell of Sc is wide enough to take in part of the neighbours' states, so its weight in the filled states and at the Fermi level can be too high."], "structure": {"cell": {"a": 4.066, "b": 12.165, "c": 4.082}, "sites": [["Sc", "2a", 0, 0, 0], ["Al", "2c", 0.5, 0, 0.5], ["Al", "4i", 0, 0.3294, 0], ["Al", "4j", 0, 0.1704, 0.5]], "relaxed_in": "r²SCAN", "starting_structure": "a calculated one from the Alexandria database"}, "values": {"filled_shells": {"Sc 3d": {"electrons_per_atom": 2.2, "centre_eV": -2.18, "lower_mark_eV": -5.3, "upper_mark_eV": -0.5}, "Al 3p": {"electrons_per_atom": 2.1, "centre_eV": -4.1, "lower_mark_eV": -8.4, "upper_mark_eV": -1.0}}, "states_at_the_fermi_level_per_eV_per_atom": 0.33, "mean_states_per_eV_per_atom_in_ranges_from_the_fermi_level": {"−1.5 to 0 eV": 0.35, "−0.3 to 0 eV": 0.3, "0 to 0.3 eV": 0.43, "0 to 1.5 eV": 0.53}, "shares_at_the_fermi_level_percent": {"Al 3p": 46, "Sc 3d": 22, "the rest": 31}, "states_at_the_fermi_level_per_eV_per_atom_of_its_element": {"Sc 3d": 0.45, "Al 3p": 0.19}}, "ground_state": {"method": "r²SCAN", "program": "our DFT code", "energy_above_hull_meV_per_atom": 65, "magnetic_order": "none"}, "notes_on_the_results": {"notes": ["Within 1.5 eV of the Fermi level the density of states, per eV and atom and averaged over about 0.1 eV, is highest (0.66) at +1.45 eV. Within 1.5 eV of the Fermi level it is lowest (0.30) at −0.15 eV."]}, "run_times": {"this_property": ["Our DFT code, r²SCAN single point with density of states (6 atoms, 9×9×9 k-mesh, 4,624-point k-mesh for the density of states): 11 s on 16 vCPUs (AMD EPYC)."]}}